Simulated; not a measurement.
{"formula": "SrLaAuTe2Se", "space_group": "Cmcm", "property": "infrared spectrum", "method": {"name": "r²SCAN+rVV10, from the harmonic vibrations at Γ and the Born charges, with the response to a field in r²SCAN", "program": "dft", "known_error": "In our tests of r²SCAN on 200 measured infrared and Raman lines of 41 crystals, half of the frequencies were within 1.6% and nine in ten within 7%, soft ones worst, but no intensity was compared with a measurement."}, "notes": ["By symmetry, the optical modes are 5Ag + 4B1g + B2g + 5B3g, seen in Raman spectra alone; 6B1u + 6B2u + 4B3u, seen in infrared spectra alone; and 2Au, seen in neither.", "Only a few kinds of bond are examined in naming a mode's motion, so it may also stretch others.", "The lines are at their harmonic, transverse frequencies. Stability away from Γ wasn't calculated. Intensities are areas, averaged over directions and for a mole of the formula as it's written. A relative one has the largest as 100, and is null where symmetry forbids the line. Brackets give the direction of the field that is absorbed. Only the main shares of the kinetic energy are given.", "The values leave out spin–orbit coupling.", "The remaining notes are on the crystal's structure and ground state.", "Without spin–orbit coupling, a narrow gap in r²SCAN+rVV10 of a compound of Sb, Te, Hg or Tl can be too wide as well as too narrow.", "With spin–orbit coupling a gap in r²SCAN+rVV10 is usually too narrow, so it needn't be nearer the real one than the gap without."], "caution": "Some of these results are doubtful; see the notes after them.", "values": {"infrared_active_lines": 16, "strongest_line_cm-1": 126, "its_intensity_km_per_mol": 336, "total_intensity_km_per_mol": 1188, "highest_polar_longitudinal_frequency_cm-1": 176, "lines": [{"frequency_cm-1": 13, "symmetry": "B3u (∥ a)", "relative_intensity": 2, "raman_active": false, "kinetic_energy": "Au 71%, Te 19%"}, {"frequency_cm-1": 18, "symmetry": "B1g", "relative_intensity": null, "raman_active": true, "kinetic_energy": "Au 98%"}, {"frequency_cm-1": 43, "symmetry": "B1u (∥ c)", "relative_intensity": 1, "raman_active": false, "kinetic_energy": "Te 45%, La 21%, Sr 18%"}, {"frequency_cm-1": 44, "symmetry": "B3g", "relative_intensity": null, "raman_active": true, "kinetic_energy": "Au 84%"}, {"frequency_cm-1": 46, "symmetry": "Au", "relative_intensity": null, "raman_active": false, "kinetic_energy": "Te 64%, La 36%"}, {"frequency_cm-1": 48, "symmetry": "Ag", "relative_intensity": null, "raman_active": true, "kinetic_energy": "Au 78%"}, {"frequency_cm-1": 51, "symmetry": "B1u (∥ c)", "relative_intensity": 0, "raman_active": false, "kinetic_energy": "La 38%, Au 36%, Se 23%"}, {"frequency_cm-1": 56, "symmetry": "B2u (∥ b)", "relative_intensity": 1, "raman_active": false, "kinetic_energy": "Au 52%, Te 25%"}, {"frequency_cm-1": 66, "symmetry": "B1g", "relative_intensity": null, "raman_active": true, "kinetic_energy": "Sr 50%, Te 37%"}, {"frequency_cm-1": 69, "symmetry": "B3g", "relative_intensity": null, "raman_active": true, "kinetic_energy": "Sr 55%, Te 45%"}, {"frequency_cm-1": 79, "symmetry": "Ag", "relative_intensity": null, "raman_active": true, "kinetic_energy": "Sr 75%, Te 16%"}, {"frequency_cm-1": 88, "symmetry": "B1u (∥ c)", "relative_intensity": 10, "raman_active": false, "kinetic_energy": "Sr 61%, La 20%"}, {"frequency_cm-1": 89, "symmetry": "B3u (∥ a)", "relative_intensity": 0, "raman_active": false, "kinetic_energy": "Sr 59%, La 28%"}, {"frequency_cm-1": 89, "symmetry": "B2g", "relative_intensity": null, "raman_active": true, "kinetic_energy": "Te 100%"}, {"frequency_cm-1": 95, "symmetry": "B2u (∥ b)", "relative_intensity": 15, "raman_active": false, "kinetic_energy": "Sr 41%, Te 27%, La 22%"}, {"frequency_cm-1": 102, "symmetry": "B1g", "relative_intensity": null, "raman_active": true, "kinetic_energy": "Te 61%, Sr 20%, Se 18%"}, {"frequency_cm-1": 107, "symmetry": "B2u (∥ b)", "relative_intensity": 32, "raman_active": false, "kinetic_energy": "La 33%, Sr 27%, Te 21%"}, {"frequency_cm-1": 108, "symmetry": "B1u (∥ c)", "relative_intensity": 62, "raman_active": false, "kinetic_energy": "Te 60%, La 19%", "motion": "stretches Au–Te"}, {"frequency_cm-1": 109, "symmetry": "Au", "relative_intensity": null, "raman_active": false, "kinetic_energy": "La 64%, Te 36%"}, {"frequency_cm-1": 110, "symmetry": "B3g", "relative_intensity": null, "raman_active": true, "kinetic_energy": "Te 52%, Sr 40%"}, {"frequency_cm-1": 112, "symmetry": "B3u (∥ a)", "relative_intensity": 21, "raman_active": false, "kinetic_energy": "Te 41%, La 35%, Se 23%"}, {"frequency_cm-1": 117, "symmetry": "Ag", "relative_intensity": null, "raman_active": true, "kinetic_energy": "Te 84%"}, {"frequency_cm-1": 124, "symmetry": "B1g", "relative_intensity": null, "raman_active": true, "kinetic_energy": "Se 68%, Sr 30%", "motion": "stretches Au–Se"}, {"frequency_cm-1": 126, "symmetry": "B3u (∥ a)", "relative_intensity": 100, "raman_active": false, "kinetic_energy": "Se 57%, Sr 26%", "motion": "stretches Au–Se"}, {"frequency_cm-1": 130, "symmetry": "Ag", "relative_intensity": null, "raman_active": true, "kinetic_energy": "Se 45%, Te 36%"}, {"frequency_cm-1": 134, "symmetry": "B3g", "relative_intensity": null, "raman_active": true, "kinetic_energy": "Te 80%", "motion": "stretches Au–Te"}, {"frequency_cm-1": 135, "symmetry": "B2u (∥ b)", "relative_intensity": 15, "raman_active": false, "kinetic_energy": "Te 55%, Se 18%"}, {"frequency_cm-1": 141, "symmetry": "B1u (∥ c)", "relative_intensity": 20, "raman_active": false, "kinetic_energy": "La 47%, Te 40%"}, {"frequency_cm-1": 146, "symmetry": "B1u (∥ c)", "relative_intensity": 34, "raman_active": false, "kinetic_energy": "Se 57%, La 37%"}, {"frequency_cm-1": 149, "symmetry": "B2u (∥ b)", "relative_intensity": 39, "raman_active": false, "kinetic_energy": "La 58%, Te 25%"}, {"frequency_cm-1": 149, "symmetry": "Ag", "relative_intensity": null, "raman_active": true, "kinetic_energy": "Te 49%, Se 43%"}, {"frequency_cm-1": 151, "symmetry": "B2u (∥ b)", "relative_intensity": 0, "raman_active": false, "kinetic_energy": "La 43%, Se 42%"}, {"frequency_cm-1": 155, "symmetry": "B3g", "relative_intensity": null, "raman_active": true, "kinetic_energy": "Se 88%"}]}, "structure": {"cell": {"a": 4.422, "b": 14.616, "c": 11.108}, "sites": [["Sr", "4c", 0, 0.2649, 0.25], ["La", "4a", 0, 0, 0], ["Au", "4c", 0, 0.5269, 0.25], ["Te", "8f", 0, 0.3476, 0.5652], ["Se", "4c", 0, 0.9178, 0.25]], "relaxed_in": "r²SCAN+rVV10", "starting_structure": "a calculated one from the Open Quantum Materials Database"}, "ground_state": {"method": "r²SCAN+rVV10", "program": "dft", "energy_above_hull_meV_per_atom": 73, "magnetic_order": "none"}, "notes_on_the_results": {"notes": ["The Born charges, as means over directions and each element's atoms, are 2.95 for Sr, 3.78 for La, 0.80 for Au, −2.33 for Te and −2.87 for Se. A line's dipole needn't follow from the mean Born charges, since their principal values run from 2.47 to 4.64 for La and from 0.47 to 1.07 for Au.", "The lowest vibration at Γ, at 13 cm⁻¹, is too near zero to tell whether the crystal would distort."]}, "run_times": {"this_property": ["r²SCAN+rVV10 finite-difference Γ-point phonons with their ground state, 2 runs (12 atoms): 2.9 min (80 k-points) and 7.7 min (288 k-points) on 16 vCPUs (Intel Xeon).", "r²SCAN DFPT permittivity and Born charges with their ground state (12 atoms, 80 k-points, 240-point k-mesh for the density and further k-points of its own for the field's response): 2.8 min on 16 vCPUs (Intel Xeon).", "Together these used 3.6 vCPU-hours."]}}